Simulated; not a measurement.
{"formula": "SrRh4Ga6", "space_group": "P-6m2", "property": "electric field gradients and quadrupole couplings", "method": {"name": "r²SCAN", "program": "dft", "known_error": "In our tests on 74 crystals, 83 quadrupole couplings of various elements lay typically 10% from the measured ones, and within 25% four times in five, though small ones can be far off."}, "notes": ["The gradients are for atoms at rest. Vzz is the tensor's principal value of largest size. A coupling is the size of eQVzz/h, for the isotope's tabulated quadrupole moment Q (Stone, IAEA, INDC(NDS)-0833, 2021). A site's number counts its element's sites in the structure's order."], "caution": "Some of these results are doubtful; see the notes after them.", "values": {"sites": {"Sr": {"Vzz_1e21_V_per_m2": -4.35, "asymmetry": 0.0, "isotope": "87Sr", "quadrupole_coupling_size_MHz": 32.1, "highest_NQR_line_MHz": 5.35}, "Rh1": {"Vzz_1e21_V_per_m2": null}, "Rh2": {"Vzz_1e21_V_per_m2": -5.37, "asymmetry": 0.94}, "Ga1": {"Vzz_1e21_V_per_m2": -3.41, "asymmetry": 0.25, "Vzz_axis": "along c", "isotope": "69Ga", "quadrupole_coupling_size_MHz": 14.1, "highest_NQR_line_MHz": 7.12}, "Ga2": {"Vzz_1e21_V_per_m2": 3.99, "asymmetry": 0.19, "Vzz_axis": "along c", "isotope": "69Ga", "quadrupole_coupling_size_MHz": 16.5, "highest_NQR_line_MHz": 8.29}}}, "structure": {"cell": {"a": 7.358, "c": 3.904}, "sites": [["Sr", "1a", 0, 0, 0], ["Rh", "1c", "1/3", "2/3", 0], ["Rh", "3k", 0.7943, 0.2057, 0.5], ["Ga", "3j", 0.5336, 0.4664, 0], ["Ga", "3k", 0.197, 0.803, 0.5]], "relaxed_in": "r²SCAN", "starting_structure": "a calculated one from the Alexandria database"}, "ground_state": {"method": "r²SCAN", "program": "dft", "energy_above_hull_meV_per_atom": 108, "magnetic_order": "none"}, "notes_on_the_results": {"notes": ["In 10²¹ V/m², Vzz comes out as +0.49 (asymmetry 0.00) at Rh1. That isn't given as a value, since it changes much with the k-points.", "By Löwdin's projections, Ga1's p orbital along the axis of Vzz holds 0.70 electrons, and the two across it 0.66 each on average; Ga2's p orbital along the axis of Vzz holds 0.62 electrons, and the two across it 0.68 each on average. These counts move charge from anions to cations, so they compare only between sites with like neighbours, and to about 0.03 electron. In our tests an imbalance of under 0.2 electron followed the gradient poorly.", "At Sr and Rh2, a coarser mesh of k-points may change the gradient by up to a quarter, or by 0.04 × 10²¹ V/m² where it is small.", "Where the asymmetry is near 1, Vzz's sign and axis say little."]}, "run_times": {"this_property": ["r²SCAN single point with electric field gradients (11 atoms, 1,296 k-points): 23 s on 16 vCPUs (Intel Xeon).", "r²SCAN single point with electric field gradients (11 atoms, 637 k-points): 21 s on 4 vCPUs (AMD EPYC).", "r²SCAN single point (11 atoms, 637 k-points): 21 s on 4 vCPUs (AMD EPYC).", "Together these used 8.9 vCPU-minutes."]}}